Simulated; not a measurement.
{"formula": "Mo2SBr2", "space_group": "Cmcm", "property": "orbital make-up of the electronic states", "method": {"name": "r²SCAN+rVV10, with Löwdin's projections of the states", "program": "our DFT code", "known_error": "In our tests on 61 crystals, our DFT code and VASP agreed within 0.05 eV on a centre and 1 point on a share nine times in ten, but another choice of orbitals often changes a share by 10 to 60% of itself, and typically moves a centre by 0.1 eV, or by 0.3 for an early metal's d and 0.7 for a metal's p."}, "notes": ["Our DFT code projects the states on free atoms' orbitals, made orthogonal by Löwdin's method, and our own script averages over energy, so counts and shares are approximate.", "A shell's centre is the mean energy of the middle 80% of its filled states, over all its element's atoms, and its marks are the means around their 10% and 90% points. Its count includes its share of the bonds, so a formally empty shell has one too.", "Energies are from the valence-band top, and states are counted down to −17 eV. A shell may have gaps between its marks, so its centre is a mean and needn't be a level. Weight in a distant band can pull a mark far out, and the centre too.", "The shares of the highest filled and the lowest empty state are means over any states that are degenerate with them. Those within 0.3 eV can differ, since a flatter band nearby can outweigh that state.", "The rest of the states lies in shells that aren't named, such as most elements' outer s, or in no orbital, as between the atoms. Most metals' empty p shells aren't projected on, so their neighbours' counts and shares take in part of that weight.", "These states are calculated without spin–orbit coupling, which would split Br 4p.", "The remaining notes are on the crystal's structure and ground state.", "The gap in r²SCAN+rVV10 is typically 20 to 30% too narrow, by our tests."], "structure": {"cell": {"a": 17.407, "b": 6.619, "c": 11.976}, "sites": [["Mo", "8f", 0, 0.2451, 0.0611], ["Mo", "16h", 0.0757, 0.4155, 0.601], ["S", "4c", 0, 0.4107, 0.25], ["S", "8f", 0, 0.1165, 0.6284], ["Br", "8g", 0.1804, 0.7038, 0.25], ["Br", "16h", 0.1511, 0.2443, 0.0647]], "relaxed_in": "r²SCAN+rVV10", "starting_structure": "a calculated one from the Materials Project"}, "values": {"filled_shells": {"Mo 4d": {"electrons_per_atom": 5.1, "centre_eV": -2.85, "lower_mark_eV": -6.8, "upper_mark_eV": -0.9}, "S 3p": {"electrons_per_atom": 4.4, "centre_eV": -4.42, "lower_mark_eV": -6.6, "upper_mark_eV": -1.6}, "Br 4p": {"electrons_per_atom": 5.2, "centre_eV": -4.18, "lower_mark_eV": -5.9, "upper_mark_eV": -2.1}}, "shares_within_0.3_eV_of_the_valence_band_top_percent": {"Mo 4d": 60, "S 3p": 27, "Br 4p": 9, "the rest": 4}, "shares_within_0.3_eV_of_the_conduction_band_bottom_percent": {"Mo 4d": 79, "Br 4p": 9, "S 3p": 4, "the rest": 8}, "shares_of_the_highest_filled_state_percent": {"Mo 4d": 56, "S 3p": 35, "Br 4p": 5, "the rest": 4}, "shares_of_the_lowest_empty_state_percent": {"Mo 4d": 82, "Br 4p": 10, "S 3p": 2, "the rest": 6}}, "ground_state": {"method": "r²SCAN+rVV10", "program": "our DFT code", "energy_above_hull_meV_per_atom": 0, "magnetic_order": "none"}, "run_times": {"this_property": ["Our DFT code, r²SCAN+rVV10 single point with density of states (30 atoms, 48 k-points, 405-point k-mesh for the density of states): 90 s on 16 vCPUs (AMD EPYC)."]}}